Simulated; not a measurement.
{"formula": "CaLaPt8B2", "space_group": "P6/mmm", "property": "plasma frequency and Fermi velocity", "method": {"name": "r²SCAN", "program": "The DFT code and BoltzTraP2 26.3.1", "known_error": "In our tests on 28 metals, its plasma frequencies missed the measured ones by 13% in the median and were mostly too high, most of all in the magnets Fe and FeSn, at 1.7 and 2.6 times the measured."}, "notes": ["BoltzTraP2 interpolated the bands from 231 irreducible k-points. The sums over the Fermi surface are at 300 K, without spin–orbit coupling. The plasma frequency is Drude's, unscreened. All electrons are taken to have one mean free path λ, which isn't calculated. Correlations that make electrons heavier are left out."], "structure": {"cell": {"a": 5.473, "c": 7.582}, "sites": [["Ca", "1a", 0, 0, 0], ["La", "1b", 0, 0, 0.5], ["Pt", "2d", "1/3", "2/3", 0.5], ["Pt", "6i", 0.5, 0, 0.1972], ["B", "2c", "1/3", "2/3", 0]], "relaxed_in": "r²SCAN", "starting_structure": "a calculated one, made by putting other elements into a structure from the Materials Project or the Crystallography Open Database and relaxing it with the learned potential PET-OMat"}, "values": {"plasma_frequency_eV": 3.85, "rms_fermi_velocity_1e5_m_per_s": 5.43, "resistivity_times_mean_free_path_1e-16_ohm_m2": 20.2, "lowest_plasma_frequency_eV": 2.99, "highest_plasma_frequency_eV": 5.16, "resistivity_times_mean_free_path_along_best_axis_1e-16_ohm_m2": 12.2, "resistivity_times_mean_free_path_along_worst_axis_1e-16_ohm_m2": 30.2}, "ground_state": {"method": "r²SCAN", "program": "dft", "energy_above_hull_meV_per_atom": 0, "magnetic_order": "none"}, "notes_on_the_results": {"notes": ["The plasma frequency is 2.99 eV in the ab plane and 5.16 along c, with a root mean square of 3.85. On their own k-mesh, these sums have 0.32 states per eV and atom at the Fermi level.", "The resistivity times λ is 30.2 × 10⁻¹⁶ Ω m² in the ab plane and 12.2 along c, with a harmonic mean of 20.2."]}, "run_times": {"this_property": ["r²SCAN single point with band energies (12 atoms, 294 k-points, bands at 48 k-points): 23 s on 4 vCPUs (AMD EPYC).", "r²SCAN single point with band energies, 4 runs (12 atoms, 294 k-points): from 11 s (bands at 95 k-points) to 26 s (bands at 320 k-points) on 16 vCPUs (AMD EPYC), summing to 78 s.", "BoltzTraP2, band interpolation and Boltzmann transport, 3 runs (12 atoms, 8 bands): from 9 s (48 irreducible k-points) to 11 s (231 irreducible k-points) on 4 vCPUs (AMD EPYC), summing to 30 s.", "Together these used 24 vCPU-minutes."]}}